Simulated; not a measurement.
{"formula": "Zn2Ge3O8", "space_group": "P4_332", "property": "band gap under pressure", "method": {"name": "r²SCAN, from cells of slightly less and more volume with the shape and atoms relaxed, at 0 K", "program": "dft", "known_error": "In our tests of r²SCAN on nine mostly stiff crystals without moments, the gap's dE/d ln V was on average 1.0 eV from the measured one and its dE/dP 7 meV per GPa, though a soft crystal's error per GPa can be many times that."}, "notes": ["The remaining notes are on the crystal's structure and ground state.", "The gap in r²SCAN is typically 20 to 30% too narrow, by our tests."], "structure": {"cell": {"a": 8.217}, "sites": [["Zn", "8c", 0.0027, 0.0027, 0.0027], ["Ge", "12d", 0.125, 0.3714, 0.8786], ["O", "8c", 0.3877, 0.3877, 0.3877], ["O", "24e", 0.0986, 0.1394, 0.3959]], "relaxed_in": "r²SCAN", "starting_structure": "a calculated one from the Materials Project"}, "values": {"gap_slope_with_pressure_meV_per_GPa": 41.1, "gap_slope_with_log_volume_eV": -6.69, "least_direct_gap_slope_with_log_volume_eV": -7.06, "hydrostatic_bulk_modulus_GPa": 163}, "ground_state": {"method": "r²SCAN", "program": "dft", "energy_above_hull_meV_per_atom": 5, "band_gap_eV": 3.35, "magnetic_order": "none"}, "notes_on_the_results": {"notes": ["With 2% less and more volume (steps of 0.02 in ln V), and the shape and atoms relaxed, the pressure changes by +3.38 and −3.14 GPa, which is a bulk modulus of 163 GPa.", "The r²SCAN gap changes by +131 meV when squeezed and by −137 meV when stretched, so dE/d ln V is −6.69 eV and dE/dP is 41.1 meV per GPa.", "The least direct gap changes by +139 meV when squeezed and by −143 meV when stretched, so its dE/d ln V is −7.06 eV and its dE/dP is 43.3 meV per GPa."]}, "run_times": {"this_property": ["r²SCAN relaxation in a fixed cell, 3 runs (52 atoms, 5×5×5 k-mesh): from 45 s (3 steps) to 4.0 min (6 steps) on 16 vCPUs (AMD EPYC), summing to 5.8 min.", "r²SCAN single point with band energies, 3 runs (52 atoms, 3×3×3 k-mesh, bands at 7 k-points): 16 to 44 s each on 16 vCPUs (AMD EPYC), summing to 1.7 min.", "Together these used 2.0 vCPU-hours."]}}